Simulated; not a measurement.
{"guest": "W", "face": "CoSi₂(111)", "about": "W in place of Co, from the face inwards. That bears on whether it gathers at the face of a growing film of CoSi2, or is buried in it. The face was cut from the crystal with a = 5.35 Å, with Si outermost. ", "method": "Plane-wave PAW DFT in VASP 6.6.1, with its usual datasets at 450 eV. rev-vdW-DF2 made the structures, from the proposals of the learned potential PET-MAD. RPBE, BEEF-vdW and r²SCAN+rVV10 are single points on those, with all lengths scaled to each one's own lattice. The face is an ideal one, in a small cell with no other defect, and energies are electronic unless they say otherwise. The slab is Co16Si32, 10.7 Å thick with its lowest 12 atoms held, in a cell of 0.50 nm² by 24.3 Å. Its k-mesh is 3×3 for structures and 5×5 for energies, which are extrapolated from a Gaussian smearing of 0.2 eV, and have a dipole correction. The slab's runs have no spin, and each state was tested for a magnet from one start in rev-vdW-DF2. Against rev-vdW-DF2's, lengths are +0.7% in RPBE, +0.2% in BEEF-vdW, -0.7% in r²SCAN+rVV10. The guest is counted from solid W, and the atom that it replaces from ferromagnetic solid Co, which needn't be in equilibrium with this compound.", "search": "One Co atom was replaced in each of 2 of its planes. At each site, PET-MAD relaxed 32 starts up to 1.5 Å off the site, and DFT the lowest one or two that stayed within 2.4 Å of it and left the other atoms on theirs. Any structure in which whole planes of the film had slid was set aside, even if lower, since these values are for the unfaulted film. The guest may be lower between the atoms, on top of the face, or where a neighbour has filled the site, none of which is sought here, and nor is any barrier.", "known_errors": ["Our check against measurements, mostly quoted ones, had only lone atoms in pure metals, with no halogen and only two on a lattice site. It added the interstitials' zero-point energies. For the deepest H's energy against the enthalpy of solution in the bulk, in 14 cases (H), rev-vdW-DF2 was off by a mean 0.11 eV (24% of their mean size), and by 21% in the changes between them, which met our mark. The first figure is 42% in RPBE, 52% in BEEF-vdW and 23% in r²SCAN+rVV10. For the face's state against the deepest, beside the enthalpy of segregation, in 15 cases (C, S, Si and H), rev-vdW-DF2 was off by a mean 0.29 eV (23% of their mean size), and by 56% in the changes between them, which missed our mark. The first figure is 25% in RPBE, 25% in BEEF-vdW and 30% in r²SCAN+rVV10. Those on a lattice site were off by 0.70 eV (50%) and 0.75 eV (79%), against measurements that we had marked beforehand as weak.", "In random samples, the differences between a case's states and tops moved by a mean 0.01 eV (1% of their mean size) and at most 0.10 eV, in 174 cases, with two more k-points each way in rev-vdW-DF2. Lone atoms' formation energies then moved by a mean 0.01 eV (1% of their mean size) and at most 0.14 eV, in 171 cases. The Bader charges' grid wasn't tested.", "Our DFT code, a second code with its own datasets, differed on the energies between states and tops by a mean 0.02 eV (1% of their mean size) and at most 0.14 eV, in 122 cases, and in r²SCAN+rVV10 by a mean 0.02 eV (1% of their mean size) and at most 0.15 eV, in 122 cases. It didn't repeat the formation energies.", "On lattice sites, a larger slab moved those differences in rev-vdW-DF2 by a mean 0.11 eV (13% of their mean size) and at most 0.53 eV, in 18 cases, and the formation energies by a mean 0.09 eV (5% of their mean size) and at most 0.59 eV, in 20 cases.", "Between the atoms, a larger slab moved those differences in rev-vdW-DF2 by a mean 0.08 eV (4% of their mean size) and at most 0.37 eV, in 9 cases, and the formation energies by a mean 0.05 eV (4% of their mean size) and at most 0.20 eV, in 9 cases.", "With three times the starts, on the same potential, 1 of 119 states and 1 of 15 tops were new or over 0.05 eV lower."], "sites": [{"site_under_the_outermost_atoms_Å": 0.7, "the_guest_lies": "in the site", "formation_energy_eV": {"rev-vdW-DF2": 2.06, "RPBE": 1.96, "BEEF-vdW": 1.93, "r²SCAN+rVV10": 2.03, "range": "0.13 eV, 7% of their mean size", "signs": "agree"}, "energy_over_that_at_3.8_Å_eV": {"rev-vdW-DF2": -0.57, "RPBE": -0.46, "BEEF-vdW": -0.54, "r²SCAN+rVV10": -0.43, "range": "0.14 eV, 28% of their mean size", "signs": "agree"}, "in_rev-vdW-DF2": {"move_off_the_site_Å": 0.3, "height_over_the_clean_face's_outermost_atoms_Å": -0.39, "nearest_neighbours_Å": {"Si": [2.52, 2.52, 2.53, 2.54, 2.54, 2.54, 2.55]}, "bader_charge_e": 0.09, "largest_move_of_a_film_atom_Å": 0.5, "it_and_its_neighbours_Å": "W 0.00 0.00 -0.39; Si 1.91 -1.53 0.23; Si -2.28 -0.89 0.23; Si 0.37 2.42 0.23; Si -2.11 0.88 -1.49; Si 0.29 -2.27 -1.49; Si 1.82 1.39 -1.49; Si 0.00 0.00 -2.94"}}, {"site_under_the_outermost_atoms_Å": 3.8, "the_guest_lies": "beside or over the vacancy, rather than in it", "formation_energy_eV": {"rev-vdW-DF2": 2.64, "RPBE": 2.41, "BEEF-vdW": 2.47, "r²SCAN+rVV10": 2.46, "range": "0.23 eV, 9% of their mean size", "signs": "agree"}, "in_rev-vdW-DF2": {"move_off_the_site_Å": 0.95, "height_over_the_clean_face's_outermost_atoms_Å": -2.83, "nearest_neighbours_Å": {"Si": [2.39, 2.39, 2.39, 2.54, 2.7, 2.7, 2.7]}, "bader_charge_e": -0.14, "largest_move_of_a_film_atom_Å": 1.17, "it_and_its_neighbours_Å": "W 0.00 0.00 -2.83; Si -2.06 -1.19 -3.00; Si 0.00 2.38 -3.00; Si 2.06 -1.19 -3.00; Si 0.00 0.00 -0.29; Si -1.84 1.06 -4.49; Si 1.84 1.06 -4.49; Si 0.00 -2.13 -4.49"}}], "run_times": ["rev-vdW-DF2 single points on a crystal at several volumes in VASP, 3 runs (1 to 3 atoms): 390 to 432 s each on 16 vCPUs (AMD EPYC).", "RPBE single points on a crystal at several volumes in VASP, 3 runs (1 to 3 atoms): 21 to 76 s each on 16 vCPUs (AMD EPYC).", "BEEF-vdW single points on a crystal at several volumes in VASP, 3 runs (1 to 3 atoms): 228 to 445 s each on 16 vCPUs (AMD EPYC, Intel Xeon).", "r²SCAN+rVV10 single points on a crystal at several volumes in VASP, 3 runs (1 to 3 atoms): 94 to 214 s each on 16 vCPUs (AMD EPYC).", "a search with the learned potential PET-MAD, 3 runs (48 atoms): 49 to 63 s each on 16 vCPUs (AMD EPYC).", "rev-vdW-DF2 relaxation of a slab in VASP, with the learned potential PET-MAD choosing the steps, 5 runs (48 atoms): 300 to 475 s each on 16 vCPUs (AMD EPYC).", "rev-vdW-DF2 single point on a slab in VASP, with Bader's charges by critic2, 4 runs (48 atoms): 309 to 617 s each on 16 vCPUs (AMD EPYC, Intel Xeon).", "RPBE, BEEF-vdW and r²SCAN+rVV10 single points on a slab in VASP, 3 runs (48 atoms): 1,640 to 2,179 s each on 16 vCPUs (AMD EPYC).", "rev-vdW-DF2 test for spin in VASP, 3 runs (48 atoms): 392 to 843 s each on 16 vCPUs (AMD EPYC, Intel Xeon)."]}